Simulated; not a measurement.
{"formula": "BiAs", "space_group": "Fm-3m", "property": "plasma frequency and Fermi velocity", "method": {"name": "r²SCAN+rVV10", "program": "The DFT code and BoltzTraP2 26.3.1", "known_error": "In our tests on 28 metals, its plasma frequencies missed the measured ones by 13% in the median and were mostly too high, most of all in the magnets Fe and FeSn, at 1.7 and 2.6 times the measured."}, "notes": ["The sums over the Fermi surface are at 300 K, without spin–orbit coupling. The plasma frequency is Drude's, unscreened. All electrons are taken to have one mean free path λ, which isn't calculated. Correlations that make electrons heavier are left out.", "The remaining notes are on the crystal's structure and ground state.", "The ground state's two gaps alone don't show whether spin–orbit coupling has inverted the bands."], "caution": "Some of these results are doubtful; see the notes after them.", "structure": {"cell": {"a": 5.962}, "sites": [["Bi", "4a", 0, 0, 0], ["As", "4b", 0.5, 0.5, 0.5]], "relaxed_in": "r²SCAN+rVV10", "starting_structure": "a calculated one from the Alexandria database"}, "values": {"plasma_frequency_eV": 1.04, "rms_fermi_velocity_1e5_m_per_s": 5.73, "resistivity_times_mean_free_path_1e-16_ohm_m2": 298}, "ground_state": {"method": "r²SCAN+rVV10", "program": "dft", "energy_above_hull_meV_per_atom": 51, "magnetic_order": "none"}, "notes_on_the_results": {"notes": ["On their own k-mesh, these sums have 0.033 states per eV and atom at the Fermi level.", "A check of the slopes at some points suggests that the interpolation makes the plasma frequency about 3% too low.", "In this method it has few carriers, whose number rests on a slight overlap of the bands, so these figures are only rough.", "The remaining notes are on the crystal's structure and ground state.", "The crystal lies 51 meV per atom above another structure of this formula, one built by analogy with a form of SbAs, in space group R3m.", "The ground state's bands, in r²SCAN+rVV10, touch or overlap only slightly, and that functional can close a real gap."]}, "run_times": {"this_property": ["r²SCAN+rVV10 single point with band energies, 10 runs (2 atoms, 1,024 k-points): from 4 s (bands at 56 k-points) to 15 s (bands at 320 k-points) on 4 vCPUs (Intel Xeon), summing to 1.7 min.", "r²SCAN+rVV10 single point with band energies, 7 runs (2 atoms, 1,024 k-points): from 6 s (bands at 2,728 k-points) to 19 s (bands at 3,795 k-points) on 16 vCPUs (Intel Xeon), summing to 81 s.", "BoltzTraP2, band interpolation and Boltzmann transport, 5 runs (2 atoms, 4 bands): from 5 s (56 irreducible k-points) to 52 s (2,024 irreducible k-points) on 4 vCPUs (AMD EPYC), summing to 81 s.", "BoltzTraP2, band interpolation and Boltzmann transport, 2 runs (2 atoms, 4 bands): 5.7 min (5,456 irreducible k-points) and 45 min (15,180 irreducible k-points) on 32 vCPUs (Intel Xeon).", "Together these used 27 vCPU-hours."]}}